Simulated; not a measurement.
{"formula": "In2GaF5", "space_group": "C2/c", "property": "point defect", "of": {"defect": "Sn on In's site"}, "method": {"name": "r²SCAN+rVV10 supercell at one k-point, searched from several starting structures in PBEsol, corrected for its size, and set against HSE06's band edges", "program": "VASP 6.6.1, with our DFT code for the band edges and the permittivity, and pydefect 0.10.1 for the correction"}, "notes": ["Charges from +1 to −3 were calculated, in a supercell of 80 atoms whose images lie 10.8 Å apart. There, at one mean-value k-point, away from Γ, VASP relaxed 20 defect structures with PBEsol, and then, with r²SCAN+rVV10, the best at each charge that the defect held. A relaxation stops, often at its first step in the second functional, once it is predicted to gain under 4 meV more in the first or 8 meV in the second, and that gain is counted. One that runs out of steps may have up to 50 meV left. The size correction (after Kumagai and Oba) uses a static permittivity of 12 to 40 by axis.", "The remaining notes are on the crystal's structure and ground state.", "The gap of a halide in r²SCAN+rVV10 is typically 25 to 35% too narrow, by our tests."], "caution": "Some of these results are doubtful; see the notes after them.", "structure": {"cell": {"a": 17.785, "b": 4.967, "c": 7.229, "beta": 123.61}, "sites": [["In", "8f", 0.1591, 0.5361, 0.5122], ["Ga", "4a", 0, 0, 0], ["F", "4e", 0, 0.8447, 0.25], ["F", "8f", 0.062, 0.3107, 0.1622], ["F", "8f", 0.111, 0.1574, 0.6039]], "relaxed_in": "r²SCAN+rVV10", "starting_structure": "a calculated one from the Alexandria database"}, "values": {"host_band_gap_eV": 2.91, "stable_charges": [1, 0], "further_charges_may_be_stable": true, "transition_levels": [{"charges": "+1/0", "above_valence_band_eV": 2.01, "below_conduction_band_eV": 0.9}], "formation_energy_with_fermi_level_at_valence_band_top_eV": {"+1": -0.79, "0": 1.22}, "formation_energy_with_fermi_level_in_mid_gap_eV": 0.67, "growth_for_these_energies": {"favours_the_defect": "most", "chemical_potentials_from_elements_at_0_K_eV": {"Sn": 0.0, "In": 0.0}, "in_equilibrium_with": ["the phases into which the crystal would decompose, in its place", "elemental In", "elemental Sn"]}, "unpaired_electrons": {"+1": 0, "0": 1}, "capture_of_a_carrier": {"charge_before": 0, "captures": "hole", "zero_phonon_line_eV": 2.01, "relaxation_energy_eV": 1.14, "mean_phonon_energy_meV": 19, "huang_rhys_factor": 60.9, "classical_barrier_to_nonradiative_capture_eV": 0.17, "emission_peak_if_radiative_eV": 0.87, "emission_width_at_300_K_eV": 0.58}}, "ground_state": {"method": "r²SCAN+rVV10", "program": "our DFT code", "energy_above_hull_meV_per_atom": 35, "magnetic_order": "none"}, "notes_on_the_results": {"notes": ["Aligned by the mean electrostatic potential, HSE06's valence-band top lies 0.22 eV below r²SCAN+rVV10's, and its conduction-band bottom 0.29 eV above r²SCAN+rVV10's, whose gap is 2.39 eV with the supercell's settings. Unless it is said below, a deep level stays put while those edges move, so its depth changes by that edge's shift.", "At a charge of +1, it has 4 F at 2.17 to 2.37 Å, where In had 3 F at 2.31 to 2.61 Å, and lies 0.4 Å off the site. At a charge of 0, with one unpaired electron and 56% of the atoms' spin on one Sn, it has 3 F at 2.20 to 2.61 Å, where In had 3 F at 2.31 to 2.61 Å (of which 1 F is now 3.41 Å away), and lies 0.5 Å off the site. At a charge of −2, with one unpaired electron and 63% of the atoms' spin on one Sn and one In, it has 2 F at 2.44 to 2.54 Å, where In had 3 F at 2.31 to 2.61 Å (of which 2 F are now 3.43 to 3.70 Å away), and lies 1.4 Å off the site, and 2 In atoms have moved 0.8 to 0.9 Å off their sites. At a charge of −3, it has 2 F at 2.41 to 2.63 Å, where In had 3 F at 2.31 to 2.61 Å (of which 2 F are now 3.48 to 3.63 Å away), and lies 1.4 Å off the site, and 3 In atoms have moved 0.7 to 0.9 Å off their sites.", "At a charge of −1 it or the atoms near it can rearrange, but the best such structure that was found misses being stable by 0.00 eV where it comes nearest: it has 2 F at 2.44 to 2.61 Å and 1 In at 2.90 Å, where In had 3 F at 2.31 to 2.61 Å (of which 3 F are now 3.28 to 4.11 Å away), and lies 1.4 Å off the site, and 3 In atoms have moved 1.0 to 1.2 Å towards the defect's site.", "These energies put the crystal 35 meV per atom above its competing phases of other formulas, so it is taken as level with them, which narrows the chemical potentials' range or fixes them.", "At a charge of 0 the defect can capture a hole from the valence-band top, which frees 2.01 eV. The atoms then move, by 12.3 amu^½ Å in mass-weighted distance, and give 1.14 eV to phonons, so the emission peaks at 0.87 eV. Of that relaxation, 0.34 eV is the correction for the cell's size, mostly for the ions' polarisation beyond it. The motion and its forces are only those within the cell. By the forces that set off that motion, the phonons' mean energy is 19 meV, and so the Huang–Rhys factor is 61. That makes the band 0.34 eV wide at half its height in the cold, and 0.58 eV at 300 K. The two states' parabolas cross 0.17 eV up, which is the classical barrier to capture without light. Any error in HSE06's gap passes into these energies. Stiff modes rule the phonons' mean energy, so the Huang–Rhys factor is a lower bound. The hole is taken from its band's edge, though by this method it first traps itself in this crystal, by 0.69 eV, which would lower the zero-phonon line by as much. In our tests in GaN, this method's emission peaks were 0.15 to 0.9 eV too low.", "At a charge of −2, but for the move of the conduction-band bottom to HSE06's, electrons are bound hardly more deeply than in the perfect crystal, if at all, and may lie on the host. So that charge isn't counted. Whether a charge more negative than 0 is stable isn't known, since that turns on an energy that this method can't give.", "These numbers aren't settled, and are only for information. With the Fermi level at the valence-band top, the formation energy came out at 3.29 eV at a charge of −1, 5.35 eV at −2 and 7.66 eV at −3. Counted from the valence-band top, the runs put the level (0/−2) at 2.06 eV and the level (−2/−3) at 2.31 eV.", "F₂ is taken as no richer than at 1000 K and 1 bar, and all else is at 0 K. With the Fermi level less than 0.79 eV above the valence-band top its energy is below zero, so it would form until it had pushed the Fermi level back.", "Only the nearest neighbours are listed, so longer bonds may be left out. HSE06 often makes so wide a gap too narrow, by a few tenths of an eV or, in the widest, by over 2 eV, so levels may lie further from one edge or both than is given, and one just inside the true gap may be missed. The edges' error also passes into the formation energies of charged states, and of those with a shallow or localised carrier.", "The remaining notes are on the crystal's structure and ground state.", "The crystal's relaxation moved far from the starting structure."], "on_the_method": {"known_error": "Twenty donors' levels were 0.15 eV from measured ones on average, but the seven deeper than 0.1 eV were 0.4 off and the worst 1.4; formation energies were 0.5 eV off for Schottky and Frenkel pairs, nearly all in halides, and a like calculation of neutral oxygen vacancies was 0.8 eV off."}}, "run_times": {"this_property": ["Our DFT code, r²SCAN single point (16 atoms, 50 k-points): 10 s on 4 vCPUs (AMD EPYC).", "Our DFT code, r²SCAN single point (16 atoms, 160 k-points): 9 s on 16 vCPUs (AMD EPYC).", "Our DFT code, r²SCAN single point with band energies (16 atoms, 50 k-points, bands at 102 k-points): 12 s on 16 vCPUs (AMD EPYC).", "Our DFT code, r²SCAN single point with band energies, 2 runs (16 atoms, 50 k-points): 13 s (bands at 17 k-points) and 16 s (bands at 31 k-points) on 4 vCPUs (AMD EPYC).", "Our DFT code, HSE06 single point with band energies (16 atoms, 50 k-points, bands at 4 k-points): 2.8 min on 16 vCPUs (AMD EPYC).", "Our DFT code, r²SCAN single point with band energies (16 atoms, 72 k-points, bands at 4 k-points): 13 s on 4 vCPUs (AMD EPYC).", "Our DFT code, r²SCAN DFPT Γ-point phonons, permittivity and Born charges with their ground state (16 atoms, 72 k-points, further k-points of its own for the field's response): 65 s on 16 vCPUs (AMD EPYC).", "pydefect, finite-size charge corrections, 23 runs: 2 to 3 s each on 4 vCPUs (AMD EPYC), summing to 60 s.", "Its runs, timed or not, include those on the perfect crystal, and any on an element, but not those behind its hull of competing phases."]}}